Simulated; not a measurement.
{"formula": "TiAs2O7", "space_group": "P2_1/c", "property": "electric field gradients and quadrupole couplings", "method": {"name": "r²SCAN", "program": "dft", "known_error": "In our tests on 74 crystals, 83 quadrupole couplings of various elements lay typically 10% from the measured ones, and within 25% four times in five, though small ones can be far off."}, "notes": ["The gradients are for atoms at rest. Vzz is the tensor's principal value of largest size. A coupling is the size of eQVzz/h, for the isotope's tabulated quadrupole moment Q (Stone, IAEA, INDC(NDS)-0833, 2021). A site's number counts its element's sites in the structure's order.", "The remaining notes are on the crystal's structure and ground state.", "In a wide-gap oxide of Ti, V, Nb, Ta, Mo or W, the gap in r²SCAN is typically 0 to 15% below the measured edge of absorption, by our tests."], "caution": "Some of these results are doubtful; see the notes after them.", "values": {"sites": {"Ti": {"Vzz_1e21_V_per_m2": 1.29, "asymmetry": 0.93, "isotope": "49Ti", "quadrupole_coupling_size_MHz": 7.69, "highest_NQR_line_MHz": 1.5}, "As1": {"Vzz_1e21_V_per_m2": 9.31, "asymmetry": 0.18, "Vzz_axis": "towards a neighbouring O", "isotope": "75As", "quadrupole_coupling_size_MHz": 70.0, "highest_NQR_line_MHz": 35.2}, "As2": {"Vzz_1e21_V_per_m2": 8.82, "asymmetry": 0.43, "Vzz_axis": "towards a neighbouring O", "isotope": "75As", "quadrupole_coupling_size_MHz": 66.3, "highest_NQR_line_MHz": 34.2}, "O1": {"Vzz_1e21_V_per_m2": 13.7, "asymmetry": 0.07, "isotope": "17O", "quadrupole_coupling_size_MHz": 8.48, "highest_NQR_line_MHz": 2.54}, "O2": {"Vzz_1e21_V_per_m2": 13.7, "asymmetry": 0.16, "isotope": "17O", "quadrupole_coupling_size_MHz": 8.5, "highest_NQR_line_MHz": 2.54}, "O3": {"Vzz_1e21_V_per_m2": 13.4, "asymmetry": 0.13, "isotope": "17O", "quadrupole_coupling_size_MHz": 8.29, "highest_NQR_line_MHz": 2.48}, "O4": {"Vzz_1e21_V_per_m2": 13.5, "asymmetry": 0.14, "isotope": "17O", "quadrupole_coupling_size_MHz": 8.35, "highest_NQR_line_MHz": 2.49}, "O5": {"Vzz_1e21_V_per_m2": 14.9, "asymmetry": 0.7, "isotope": "17O", "quadrupole_coupling_size_MHz": 9.24, "highest_NQR_line_MHz": 2.57}, "O6": {"Vzz_1e21_V_per_m2": 13.8, "asymmetry": 0.06, "isotope": "17O", "quadrupole_coupling_size_MHz": 8.57, "highest_NQR_line_MHz": 2.57}, "O7": {"Vzz_1e21_V_per_m2": 13.7, "asymmetry": 0.11, "isotope": "17O", "quadrupole_coupling_size_MHz": 8.46, "highest_NQR_line_MHz": 2.53}}}, "structure": {"cell": {"a": 5.129, "b": 12.952, "c": 9.63, "beta": 120.93}, "sites": [["Ti", "4e", 0.1394, 0.1535, 0.3454], ["As", "4e", 0.2678, 0.6893, 0.5608], ["As", "4e", 0.3779, 0.0157, 0.6901], ["O", "4e", 0.031, 0.1802, 0.1261], ["O", "4e", 0.1399, 0.5344, 0.2414], ["O", "4e", 0.1832, 0.7417, 0.1787], ["O", "4e", 0.2232, 0.1151, 0.5627], ["O", "4e", 0.3153, 0.5622, 0.6305], ["O", "4e", 0.4087, 0.2252, 0.9265], ["O", "4e", 0.4819, 0.0727, 0.3796]], "relaxed_in": "r²SCAN", "starting_structure": "a measured one from the Crystallography Open Database"}, "ground_state": {"method": "r²SCAN", "program": "dft", "energy_above_hull_meV_per_atom": 0, "magnetic_order": "none"}, "notes_on_the_results": {"notes": ["By Löwdin's projections, As1's p orbital along the axis of Vzz holds 0.64 electrons, and the two across it 0.64 each on average; As2's p orbital along the axis of Vzz holds 0.65 electrons, and the two across it 0.64 each on average. These counts move charge from anions to cations, so they compare only between sites with like neighbours, and to about 0.03 electron. In our tests an imbalance of under 0.2 electron followed the gradient poorly.", "Where the asymmetry is near 1, Vzz's sign and axis say little."]}, "run_times": {"this_property": ["r²SCAN single point with electric field gradients (40 atoms, 80 k-points): 26 s on 16 vCPUs (AMD EPYC).", "r²SCAN single point (40 atoms, 80 k-points): 37 s on 16 vCPUs (AMD EPYC).", "Together these used 17 vCPU-minutes."]}}